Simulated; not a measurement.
{"formula": "YNiRuP2", "space_group": "I-4m2", "property": "orbital make-up of the electronic states", "method": {"name": "r²SCAN, with Löwdin's projections of the states", "program": "our DFT code", "known_error": "In our tests on 61 crystals, our DFT code and VASP agreed within 0.05 eV on a centre and 1 point on a share nine times in ten, but another choice of orbitals often changes a share by 10 to 60% of itself, and typically moves a centre by 0.1 eV, or by 0.3 for an early metal's d and 0.7 for a metal's p."}, "notes": ["Our DFT code projects the states on free atoms' orbitals, made orthogonal by Löwdin's method, and our own script averages over energy, so counts and shares are approximate.", "A shell's centre is the mean energy of the middle 80% of its filled states, over all its element's atoms, and its marks are the means around their 10% and 90% points. Its count includes its share of the bonds, so a formally empty shell has one too.", "Energies are from the Fermi level, and states are counted down to −12 eV, or −17 for Y 4d and P 3p. A shell may have gaps between its marks, so its centre is a mean and needn't be a level. Weight in a distant band can pull a mark far out, and the centre too.", "Densities of states are of both spins, and are converged to about 5%, except beside narrow peaks and in dips. Those at the Fermi level are averaged over about 0.1 eV, so beside a steep edge they take in its tail.", "The rest of the states lies in shells that aren't named, such as most elements' outer s, or in no orbital, as between the atoms. Most metals' empty p shells aren't projected on, so their neighbours' counts and shares take in part of that weight.", "The d shell of Y is wide enough to take in part of the neighbours' states, so its weight in the filled states and at the Fermi level can be too high."], "caution": "The crystal's structure or ground state is in some doubt; see the notes after the results.", "values": {"filled_shells": {"Y 4d": {"electrons_per_atom": 2.3, "centre_eV": -3.5, "lower_mark_eV": null, "upper_mark_eV": -0.5}, "Ni 3d": {"electrons_per_atom": 8.8, "centre_eV": -2.7, "lower_mark_eV": -4.6, "upper_mark_eV": -1.2}, "Ru 4d": {"electrons_per_atom": 7.5, "centre_eV": -3.19, "lower_mark_eV": -6.3, "upper_mark_eV": -0.8}, "P 3p": {"electrons_per_atom": 3.5, "centre_eV": -5.43, "lower_mark_eV": -7.8, "upper_mark_eV": -2.3}}, "states_at_the_fermi_level_per_eV_per_atom": 0.54, "mean_states_per_eV_per_atom_in_ranges_from_the_fermi_level": {"−1.5 to 0 eV": 0.53, "−0.3 to 0 eV": 0.56, "0 to 0.3 eV": 0.48, "0 to 1.5 eV": 0.42}, "shares_at_the_fermi_level_percent": {"Ru 4d": 32, "Ni 3d": 21, "Y 4d": 20, "P 3p": 19, "the rest": 8}, "states_at_the_fermi_level_per_eV_per_atom_of_its_element": {"Y 4d": 0.53, "Ni 3d": 0.57, "Ru 4d": 0.87, "P 3p": 0.25}}, "structure": {"cell": {"a": 3.891, "c": 9.743}, "sites": [["Y", "2a", 0, 0, 0], ["Ni", "2c", 0, 0.5, 0.25], ["Ru", "2d", 0, 0.5, 0.75], ["P", "4e", 0, 0, 0.3809]], "relaxed_in": "r²SCAN", "starting_structure": "a calculated one from the Alexandria database"}, "ground_state": {"method": "r²SCAN", "program": "our DFT code", "energy_above_hull_meV_per_atom": 96, "magnetic_order": "antiferromagnetic", "kind_of_order_is_decided_in_this_method": false}, "notes_on_the_results": {"notes": ["Part of Y 4d lies far down, among the s bands, which pull its lower mark down to −10.2 eV, so that isn't given as a value.", "Within 1.5 eV of the Fermi level the density of states, per eV and atom and averaged over about 0.1 eV, is highest (0.85) at the lower end of that range. Within 1.5 eV of the Fermi level it is lowest (0.25) at +1.10 eV.", "The remaining notes are on the crystal's structure and ground state.", "The magnetic order is undecided, since the lowest states are too close to rank with confidence. DFT often gives a metal weak moments that the real one lacks, so this one's may not be real."]}, "run_times": {"this_property": ["Our DFT code, r²SCAN single point with density of states (10 atoms, 324 k-points, 2,023-point k-mesh for the density of states, spin-polarised): 18 s on 16 vCPUs (AMD EPYC)."]}}